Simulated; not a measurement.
{"formula": "Zr(AsO4)F", "space_group": "C2/m", "property": "large polarons", "method": {"name": "r²SCAN, by Fröhlich's model and Feynman's solution of it, from the band masses, the Born charges and the vibrations at Γ", "program": "dft", "known_error": "In our tests on six simple semiconductors and halides, the electrons' coupling lay within 20% of the value that follows from measurements in five (listed by Devreese, arXiv:cond-mat/0004497) and was half of it in CuCl (whose measured phonon we took from memory), and holes, edges of d or f bands and compounds of Pb, Bi or Po weren't tested."}, "notes": ["Spin–orbit coupling is left out. Where an edge is made of the levels of As, other than s levels, it can change that carrier's mass severalfold, and the other values change with the mass.", "Masses are in electron masses, at the polar phonons' energy from each band edge, and α is the Fröhlich coupling. The model leaves out short-range forces, which can trap a carrier whatever its α.", "Here k is in the reciprocal vectors of the cell that is given.", "The remaining notes are on the crystal's structure and ground state.", "The gap in r²SCAN is typically 20 to 30% too narrow, by our tests."], "caution": "Some of these results are doubtful; see the notes after them.", "structure": {"cell": {"a": 8.833, "b": 6.705, "c": 6.443, "beta": 107.53}, "sites": [["Zr", "4i", 0.2155, 0, 0.1188], ["As", "4i", 0.3501, 0, 0.7072], ["O", "4i", 0.231, 0, 0.4547], ["O", "4i", 0.4574, 0, 0.2646], ["O", "8j", 0.1956, 0.3145, 0.1406], ["F", "4i", 0.0247, 0, 0.8334]], "relaxed_in": "r²SCAN", "starting_structure": "a calculated one from the Alexandria database"}, "values": {"electron_frohlich_coupling": null, "electron_polaron_binding_meV": null, "electron_polaron_mass_m_e": null, "hole_frohlich_coupling": 8.91, "hole_polaron_binding_meV": null, "hole_polaron_mass_m_e": null, "mean_longitudinal_polar_phonon_meV": 69}, "ground_state": {"method": "r²SCAN", "program": "dft", "energy_above_hull_meV_per_atom": 0, "magnetic_order": "none"}, "notes_on_the_results": {"notes": ["ε∞ is 3.48 and ε₀ is 12.5, and 1/ε∞ − 1/ε₀, as a mean over directions, is 0.208. The longitudinal polar modes that screen most lie between 35 and 125 meV. One mean stands for them only roughly.", "Electrons, at the zone-boundary point k = (1, 0, 0): the conductivity mass is 0.78, and α uses ⟨√m⟩² = 0.79. Summed over the polar modes, α is 2.67, and with a mean phonon of 69 meV the length √(ħ/2mω) is 8.3 Å. The polaron is bound by 192 meV, and its mass is 1.4. None of these numbers for the electrons counts as a value, since in r²SCAN another valley at a point near k = (0.23, 0, −0.37), or a flat stretch of the band, lies within 0.05 eV of their edge, and the model leaves that out.", "Holes, at a point near k = (0, 0.33, 0): the conductivity mass is 6.7, and α uses ⟨√m⟩² = 8.8. Summed over the polar modes, α is 8.91, and with a mean phonon of 69 meV the length √(ħ/2mω) is 2.5 Å. The polaron is bound by 785 meV, and its mass is 1500. With the band's anisotropy, the coupling is taken to add to the polaron's mass as α = 11.49 would in a round band. By direction and band, the masses run from about 2.8 to 22 or more, so one mass stands for them only roughly. The polaron's binding and mass count as no value, since so strongly coupled a carrier may well trap itself and hop, which a large polaron's model doesn't describe."]}, "run_times": {"this_property": ["r²SCAN DFPT Γ-point phonons, permittivity and Born charges with their ground state (14 atoms, 48 k-points, further k-points of its own for the field's response): 24 s on 16 vCPUs (AMD EPYC).", "r²SCAN single point with band energies, 2 runs (14 atoms, 48 k-points): 8 s (bands at 105 k-points) and 8 s (bands at 197 k-points) on 16 vCPUs (Intel Xeon).", "r²SCAN single point with band energies, 4 runs (14 atoms, 48 k-points): from 6 s (bands at 1 k-point) to 9 s (bands at 15 k-points) on 4 vCPUs, summing to 31 s.", "Together these used 13 vCPU-minutes."]}}